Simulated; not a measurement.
{"formula": "NaTcH2Cl8", "space_group": "C2/m", "property": "orbital make-up of the electronic states", "method": {"name": "r²SCAN+rVV10, with Löwdin's projections of the states", "program": "our DFT code", "known_error": "In our tests on 61 crystals, our DFT code and VASP agreed within 0.05 eV on a centre and 1 point on a share nine times in ten, but another choice of orbitals often changes a share by 10 to 60% of itself, and typically moves a centre by 0.1 eV, or by 0.3 for an early metal's d and 0.7 for a metal's p."}, "notes": ["Our DFT code projects the states on free atoms' orbitals, made orthogonal by Löwdin's method, and our own script averages over energy, so counts and shares are approximate.", "A shell's centre is the mean energy of the middle 80% of its filled states, over all its element's atoms, and its marks are the means around their 10% and 90% points. Its count includes its share of the bonds, so a formally empty shell has one too.", "Energies are from the Fermi level, and states are counted down to −12 eV, or −17 for Cl 3p. A shell may have gaps between its marks, so its centre is a mean and needn't be a level. Weight in a distant band can pull a mark far out, and the centre too.", "Densities of states are of both spins, and are converged to about 5%, except beside narrow peaks and in dips. Those at the Fermi level are averaged over about 0.1 eV, so beside a steep edge they take in its tail.", "The rest of the states lies in shells that aren't named, such as most elements' outer s, or in no orbital, as between the atoms. Most metals' empty p shells aren't projected on, so their neighbours' counts and shares take in part of that weight.", "The remaining notes are on the crystal's structure and ground state.", "Without a U, r²SCAN+rVV10 can turn an insulating oxide or halide with moments into a metal.", "r²SCAN+rVV10 can give a metal moments that are too large, or that the real one lacks, and can choose the wrong order."], "caution": "The crystal's structure or ground state is in some doubt; see the notes after the results.", "structure": {"cell": {"a": 9.655, "b": 7.179, "c": 7.694, "beta": 92.55}, "sites": [["Na", "2a", 0, 0, 0], ["Tc", "2c", 0, 0, 0.5], ["H", "4i", 0.2837, 0, 0.8122], ["Cl", "4i", 0.2388, 0, 0.5071], ["Cl", "4i", 0.2904, 0, 0.9812], ["Cl", "8j", 0.0038, 0.2315, 0.7124]], "relaxed_in": "r²SCAN+rVV10", "starting_structure": "a calculated one from the Alexandria database"}, "values": {"filled_shells": {"Tc 4d": {"electrons_per_atom": 5.0, "centre_eV": -3.4, "lower_mark_eV": -4.5, "upper_mark_eV": -0.3}, "H 1s": {"electrons_per_atom": 0.4, "centre_eV": -5.5, "lower_mark_eV": -5.6, "upper_mark_eV": -5.1}, "Cl 3p": {"electrons_per_atom": 5.3, "centre_eV": -2.16, "lower_mark_eV": -4.6, "upper_mark_eV": -0.8}}, "states_at_the_fermi_level_per_eV_per_atom": 0.31, "mean_states_per_eV_per_atom_in_ranges_from_the_fermi_level": {"−1.5 to 0 eV": 0.98, "−0.3 to 0 eV": 0.41, "0 to 0.3 eV": 0.21, "0 to 1.5 eV": 0.12}, "shares_at_the_fermi_level_percent": {"Cl 3p": 56, "Tc 4d": 43, "the rest": 1}, "states_at_the_fermi_level_per_eV_per_atom_of_its_element": {"Tc 4d": 1.62, "H 1s": 0.003, "Cl 3p": 0.26}}, "ground_state": {"method": "r²SCAN+rVV10", "program": "our DFT code", "energy_above_hull_meV_per_atom": 34, "magnetic_order": "ferromagnetic", "kind_of_order_is_decided_in_this_method": false}, "notes_on_the_results": {"notes": ["Within 1.5 eV of the Fermi level the density of states, per eV and atom and averaged over about 0.1 eV, is highest (1.56) at −1.45 eV. It stays above half of that from −2.08 to −0.58 eV, which reaches beyond those 1.5 eV. Unaveraged, it is under 0.002, as in a gap or a very light band, from about +0.52 to +1.07 eV.", "The remaining notes are on the crystal's structure and ground state.", "The crystal's relaxation began in space group P-1 with 12 atoms in the primitive cell, and ended within 0.03 Å of the higher symmetry of space group C2/m.", "The magnetic order is undecided, since the lowest states are too close to rank with confidence."]}, "run_times": {"this_property": ["Our DFT code, r²SCAN+rVV10 single point with density of states (12 atoms, 180 k-points, 1,296-point k-mesh for the density of states, spin-polarised): 3.0 min on 16 vCPUs (Intel Xeon)."]}}